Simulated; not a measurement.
{"formula": "C7H6N2", "space_group": "P2_1", "property": "band gap", "method": {"name": "HSE06, without phonons or spin–orbit coupling, but for the values that name the coupling", "program": "dft", "known_error": "In our tests on crystals of molecules or rare-gas atoms, HSE06's gap was 2 to 4.6 eV narrower than our G₀W₀'s and 3.8 narrower than one measured band gap, though 0.3 above one edge of absorption."}, "notes": ["HSE06's band edges were sought on its k-mesh, at points where the ground state's bands lie at or near their edges, and where its own levels pointed to a narrower gap. So a place that symmetry doesn't fix is usually taken from those bands, and is only rough.", "Coordinates of k are in the reciprocal axes of the conventional cell."], "values": {"band_gap_eV": 4.23, "gap_type": "indirect", "valence_top_at": "near k = (0.01, 0.36, 0.45)", "conduction_bottom_at": "zone-boundary point k = (0.5, 0, −0.5)", "least_direct_gap_eV": 4.39, "least_direct_gap_at": "near k = (0.5, 0.31, −0.5)", "band_gap_with_spin_orbit_eV": 4.23}, "structure": {"cell": {"a": 7.303, "b": 5.675, "c": 7.521, "beta": 118.13}, "sites": [["C", "2a", 0.0145, 0, 0.2632], ["C", "2a", 0.0512, 0.781, 0.1966], ["C", "2a", 0.1289, 0.0737, 0.4605], ["C", "2a", 0.2047, 0.6305, 0.3266], ["C", "2a", 0.279, 0.9175, 0.5934], ["C", "2a", 0.32, 0.6981, 0.5295], ["C", "2a", 0.4729, 0.5929, 0.7093], ["H", "2a", 0.0458, 0.23, 0.9589], ["H", "2a", 0.1088, 0.6121, 0.8433], ["H", "2a", 0.1004, 0.2412, 0.5116], ["H", "2a", 0.2329, 0.4626, 0.2751], ["H", "2a", 0.4131, 0.0579, 0.8964], ["H", "2a", 0.451, 0.9241, 0.2696], ["N", "2a", 0.4025, 0.9286, 0.7961], ["N", "2a", 0.4809, 0.2317, 0.1335]], "relaxed_in": "r²SCAN+rVV10", "starting_structure": "a measured one from the Crystallography Open Database"}, "ground_state": {"method": "r²SCAN+rVV10", "program": "dft", "energy_above_hull_meV_per_atom": 216, "band_gap_eV": 3.48, "magnetic_order": "none"}, "notes_on_the_results": {"notes": ["Spin–orbit coupling doesn't change the gap in r²SCAN on this structure, and so is taken not to change HSE06's."]}, "run_times": {"this_property": ["HSE06 single point with band energies (30 atoms, 24 k-points, bands at 7 k-points): 14 s on 16 vCPUs (AMD EPYC).", "r²SCAN single point (30 atoms, 36 k-points): 11 s on 4 vCPUs (Intel Xeon).", "r²SCAN single point (30 atoms, 150 k-points): 6 s on 16 vCPUs (AMD EPYC).", "r²SCAN single point with band energies, 3 runs (30 atoms, 36 k-points): from 7 s (bands at 15 k-points) to 10 s (bands at 89 k-points) on 16 vCPUs (AMD EPYC), summing to 26 s.", "r²SCAN+SOC single point with band energies (30 atoms, 36 k-points, with a search for the band edges over many further k-points): 40 s on 16 vCPUs (AMD EPYC).", "Together these used 24 vCPU-minutes.", "Of these, the runs added for a study of the band edges with spin–orbit coupling (methods run: r²SCAN, r²SCAN+SOC) used 20 vCPU-minutes.", "A calculation may also rest on runs that weren't added for it."]}}